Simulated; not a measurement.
{"formula": "Zr2AlGe", "space_group": "P2_1/m", "property": "optical response and colour of a metal", "method": {"name": "r²SCAN", "program": "dft", "known_error": "In our tests on 21 metals, its reflectance near 633 nm missed the measured one by 4 percentage points in the median, but by 19 to 28 in copper, TiN and AuAl₂, and in an earlier test by 38 in VN."}, "notes": ["The spectrum is that of independent particles, without local fields or spin–orbit coupling. The free electrons' damping isn't calculated, but taken as 0.1 eV. The transitions between bands are smeared by 0.1 eV, and their lifetimes, which would smooth peaks and dips, are left out.", "A reflectance is a flat surface's at normal incidence, and the colour is that of its mirror reflection in daylight. They and ε are means over polarisations. The film is free-standing and has that mean ε, and the sunlight is AM1.5G. The sphere is far smaller than the wavelength, and a value for a range is a mean over photon energy.", "The lowest plasmon is taken as the first energy at which ε₁ rises through zero with an ε₂ under 2, or under 5 if that zero is sharp. The strongest peak of energy loss can lie far higher. Over 8 eV ε₁ often grazes zero, so the plasmon can be many eV wide, and another zero could have counted. Its energy hasn't been tested against measurement."], "structure": {"cell": {"a": 5.472, "b": 3.852, "c": 7.786, "beta": 110.2}, "sites": [["Zr", "2e", 0.2069, 0.25, 0.4251], ["Zr", "2e", 0.7227, 0.25, 0.9317], ["Al", "2e", 0.6219, 0.25, 0.2899], ["Ge", "2e", 0.1335, 0.25, 0.7921]], "relaxed_in": "r²SCAN", "starting_structure": "a calculated one from the Alexandria database"}, "values": {"unscreened_plasma_energy_of_free_electrons_eV": 3.59, "least_unscreened_plasma_energy_over_polarisations_eV": 2.6, "polarisation_of_plasmon_and_onset": "in the direction in which the crystal conducts best", "lowest_plasmon_eV": 16.82, "interband_onset_eV": null, "reflectance_percent": {"450 nm": 46, "550 nm": 47, "633 nm": 47, "650 nm": 47}, "permittivity_at_633_nm": {"ε1": 6.4, "ε2": 17}, "interband_ε2": {"0.5 eV": 26, "0.75 eV": 24, "1 eV": 21, "1.25 eV": 21, "1.5 eV": 20, "2 eV": 18, "3 eV": 14, "5 eV": 10}, "colour_CIELAB": {"L*": 74, "a*": 0, "b*": 1, "C*": 1}, "sunlight_absorbed_by_an_opaque_piece_percent": 49, "daylight_through_a_10_nm_film_percent": 26, "width_of_hyperbolic_range_eV": 0.0, "absorption_of_a_small_sphere_in_water_um2_per_um3": {"400 to 700 nm": 14, "700 to 1350 nm": 6.1}, "mean_interband_ε2_from_800_to_2500_nm": 22}, "ground_state": {"method": "r²SCAN", "program": "dft", "energy_above_hull_meV_per_atom": 24, "magnetic_order": "none"}, "notes_on_the_results": {"notes": ["The free electrons' plasma energy is 3.59 eV (4.8 along b, 3.0 along a and 2.6 perpendicular to the ab plane). The plasmon is given for light polarised in the direction in which the crystal conducts best. That polarisation's ε₁ first rises through zero at 1.15 eV, but with an ε₂ of 14 that is too damped to count as a plasmon. The lowest zero that is sharp, or has little loss, is the plasmon at 16.82 eV.", "For light polarised in the direction in which the crystal conducts best, the ε₂ of the transitions between bands is already over 1 at 0.3 eV, the lowest energy that is looked at, so no onset is given. A clear window, in which it stays under 1 just above the plasmon, is looked for only where the plasmon lies under 5 eV.", "At 633 nm, by axis, ε is 3.4 + 20i at 27° from a, 7.7 + 19i at 47° from c and 8.2 + 13i along b. Depending on the polarisation, the reflectance runs from 41 to 51%, a contrast of 11 points by the unrounded values.", "The absorption of a small sphere of it in water has no strong, clear peak between 0.5 and 5 eV, but rises to 40 μm² per μm³ by 5 eV. The sphere's plasmon needs ε₁ near −3.5 and a small ε₂.", "From 5.28 eV to 6.36 eV, ε₁ is negative for one polarisation and positive for another, and that is the widest of several such stretches. But to count as hyperbolic it has to be larger in size than ε₂ in both, and no such range is 0.05 eV wide. Within that stretch it comes nearest at 6.16 eV, where ε is −2.2 + 12i along b and 2.2 + 11i at 16° from a."]}, "run_times": {"this_property": ["r²SCAN single point with independent-particle optics (8 atoms, 378 k-points, 65 empty bands, k·p interpolation between the k-points): 25 min on 4 vCPUs (AMD EPYC)."]}}